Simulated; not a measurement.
{"formula": "BeCdGe2P4", "space_group": "I-4", "property": "lattice thermal conductivity", "of": {"temperature_K": 300}, "method": {"name": "the phonons' Boltzmann equation with three-phonon, four-phonon and isotope scattering, and wave-like tunnelling between branches, on forces from r²SCAN", "program": "The DFT code, phono3py 4.13 and FourPhonon 1.3, with our own scripts for the force constants", "known_error": "In our test of r²SCAN near 300 K on 44 crystals that are bonded in three dimensions, it lay typically 13% above single crystals' measured values and 50% above polycrystals', and one in ten was off by a factor of 2."}, "notes": ["Be and Cd are ordered here on sites with like surroundings, over which a real sample may mix them at random. The conductivity is the ordered model's. Scattering by disorder is left out, so the disordered alloy's may be several times lower, above all where it mixes unlike masses.", "The conductivity is a mean over directions, for the perfect lattice as it is at 0 K, whether or not that survives to this temperature.", "The force constants were fitted to the forces in 178 randomly displaced supercells, with Born charges found by perturbation theory with r²SCAN.", "The strongest bonds set the cubic forces' share, which says little of a loosely held atom.", "The carriers' medians are weighted by the heat that each mode carries, and that of the free path needn't be the product of the other two. These medians follow whichever modes still carry the heat, so more scattering can raise them.", "Branches are counted from the lowest at each wavevector.", "The phonons' mesh has 1,210 wavevectors, and a listed mode's share of the heat is that of all its equivalent wavevectors together. The modes nearest Γ also stand for the longer waves that the mesh misses, so their shares, and those of the lowest frequencies, depend on the mesh.", "The grains' walls are taken to scatter every phonon. The values by axis within one grain have the bulk crystal's tunnelling.", "An element's sites are numbered in the order in which the structure lists them.", "Wavevectors q are in the reciprocal axes of the conventional cell.", "The remaining notes are on the crystal's structure and ground state.", "The gap in r²SCAN is typically 20 to 30% too narrow, by our tests."], "structure": {"cell": {"a": 5.444, "c": 10.735}, "sites": [["Be", "2a", 0, 0, 0], ["Cd", "2c", 0, 0.5, 0.25], ["Ge", "2b", 0, 0, 0.5], ["Ge", "2d", 0, 0.5, 0.75], ["P", "8g", 0.2247, 0.2538, 0.8854]], "relaxed_in": "r²SCAN", "starting_structure": "a calculated one from the Open Quantum Materials Database"}, "values": {"conductivity_W_per_m_K": 20, "conductivity_by_axis_W_per_m_K": {"a": 21, "b": 21, "c": 18}, "isotopically_pure_conductivity_W_per_m_K": 22, "conductivity_in_100_nm_grains_W_per_m_K": 6.1, "conductivity_by_axis_within_one_100_nm_grain_W_per_m_K": {"a": 6.7, "b": 6.7, "c": 4.7}, "frequency_below_which_heat_is_carried_in_100_nm_grains_cm-1": {"50%": 70, "90%": 156}, "percent_of_heat_by_the_lowest_three_branches_in_100_nm_grains": 63, "lattice_thermal_diffusivity_mm2_per_s": 11, "isochoric_heat_capacity_MJ_per_m3_K": 1.77, "heat_carriers": {"median_free_path_nm": 400, "median_speed_km_per_s": 2.9, "median_lifetime_ps": 110, "percent_of_heat_capacity_that_carries_half_the_heat": 0.4}, "frequency_below_which_heat_is_carried_cm-1": {"50%": 47, "90%": 110}, "percent_of_heat_by_frequency_cm-1": {"0 to 40": 38, "40 to 60": 31, "60 to 80": 17, "80 to 100": 2, "100 to 120": 4, "120 to 140": 2, "140 to 160": 3, "over 160": 3}, "percent_of_heat_by_branch": {"1": 35, "2": 25, "3": 27, "4": 1, "5": 2, "6": 3, "7 to 24": 6}, "modes_that_carry_the_most_heat": [{"branch": 3, "at": "q = (1/11, 0, 0)", "equivalent_wavevectors": 4, "frequency_cm-1": 31, "speed_km_per_s": 5.5, "lifetime_ps": 340, "percent_of_heat": 7.6}, {"branch": 1, "at": "q = (1/11, 0, 1/5)", "equivalent_wavevectors": 8, "frequency_cm-1": 24, "speed_km_per_s": 2.8, "lifetime_ps": 550, "percent_of_heat": 6.0}, {"branch": 3, "at": "q = (1/11, 0, 1/5)", "equivalent_wavevectors": 8, "frequency_cm-1": 49, "speed_km_per_s": 5.4, "lifetime_ps": 130, "percent_of_heat": 5.4}, {"branch": 1, "at": "q = (1/11, 0, 0)", "equivalent_wavevectors": 4, "frequency_cm-1": 21, "speed_km_per_s": 3.7, "lifetime_ps": 340, "percent_of_heat": 3.4}, {"branch": 1, "at": "q = (1/11, 1/11, 0)", "equivalent_wavevectors": 4, "frequency_cm-1": 23, "speed_km_per_s": 2.8, "lifetime_ps": 630, "percent_of_heat": 3.3}, {"branch": 3, "at": "q = (0, 0, 1/5)", "equivalent_wavevectors": 2, "frequency_cm-1": 34, "speed_km_per_s": 5.4, "lifetime_ps": 230, "percent_of_heat": 2.9}, {"branch": 3, "at": "q = (1/11, 1/11, 1/5)", "equivalent_wavevectors": 8, "frequency_cm-1": 61, "speed_km_per_s": 5.2, "lifetime_ps": 85, "percent_of_heat": 2.8}, {"branch": 2, "at": "q = (1/11, 0, 1/5)", "equivalent_wavevectors": 8, "frequency_cm-1": 32, "speed_km_per_s": 3.6, "lifetime_ps": 130, "percent_of_heat": 2.4}], "heat_capacity_weighted_anharmonic_linewidth_percent_of_frequency": 0.48, "cubic_forces_at_classical_thermal_displacements_percent_of_harmonic": 16, "four_phonon_percent_of_heat_carrying_phonons_scattering": 7, "tunnelling_percent_of_conductivity": 0}, "ground_state": {"method": "r²SCAN", "program": "dft", "energy_above_hull_meV_per_atom": 44, "magnetic_order": "none"}, "notes_on_the_results": {"notes": ["The conductivity would be 7% higher without four-phonon scattering, and 1% lower in the relaxation-time approximation.", "Our own correction for the longest sound waves, which phono3py's mesh samples poorly, gives 17% of the conductivity.", "By the fitted force constants, the lowest optical mode at Γ is 95 cm⁻¹, moving the atoms mostly perpendicular to c, with 48% of its kinetic energy on Cd, 26% on Ge (26% on Ge1) and 23% on P; and the lowest mode of the waves that double the cell, at q = (1/2, 1/2, 0), is 65 cm⁻¹, moving the atoms mostly perpendicular to c, with 68% of its kinetic energy on Cd, 17% on P and 15% on Ge (15% on Ge2).", "A separate calculation of its harmonic spectrum, by frozen waves, found no imaginary mode at its own wavevectors."]}, "run_times": {"this_property": ["Drawing of randomly displaced supercells: 1 s on 4 vCPUs (AMD EPYC).", "r²SCAN single point, 78 runs: from 7 s (40 atoms, 9 k-points) to 21 s (40 atoms, 24 k-points) on 16 vCPUs (AMD EPYC), summing to 14 min.", "r²SCAN single point, 104 runs: from 12 s (24 atoms, 12 k-points) to 28 s (32 atoms, 12 k-points) on 4 vCPUs (AMD EPYC), summing to 35 min.", "r²SCAN DFPT permittivity and Born charges with their ground state (8 atoms, 5×5×5 k-mesh, further k-points of its own for the field's response): 48 s on 4 vCPUs (Intel Xeon 6975P-C).", "phono3py and FourPhonon, phonon Boltzmann transport with three-phonon scattering and randomly sampled four-phonon processes, after a fit of force constants to given forces (8 atoms, 1,210 three-phonon q-points): 2.5 min on 16 vCPUs (AMD EPYC).", "Together these used 6.9 vCPU-hours."]}}